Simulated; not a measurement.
{"formula": "ZrO2", "space_group": "P2_1/c", "property": "relaxed structure and ground state", "method": {"name": "revPBE+D3", "program": "dft", "in_general": "The crystal is relaxed with density functional theory in a plane-wave PAW code, using revPBE+D3, with spin. That is revPBE, a GGA functional, with the D3(BJ) correction for dispersion forces. DFT starts from a learned potential's guess (PET-MAD or PET-OMat) where that lies near the starting structure, and from the starting structure too where the guess goes far. A few collinear magnetic orders are tried wherever a moment survives, and the relaxation keeps the starting symmetry unless such an order lowers it. All this is at 0 K, for perfectly ordered crystals, without zero-point energy, spin–orbit coupling or a Hubbard U."}, "structure": {"cell": {"a": 5.129, "b": 5.249, "c": 5.29, "beta": 99.15}, "sites": [["Zr", "4e", 0.2232, 0.0424, 0.2901], ["O", "4e", 0.0535, 0.7411, 0.5194], ["O", "4e", 0.425, 0.154, 0.6675]], "relaxed_in": "revPBE+D3", "starting_structure": "a measured one from the Crystallography Open Database", "before_relaxation": {"space_group": "P2_1/c", "cell": {"a": 5.148, "b": 5.21, "c": 5.316, "beta": 99.21}, "sites": [["Zr", "4e", 0.2247, 0.0399, 0.2909], ["O", "4e", 0.051, 0.7401, 0.522], ["O", "4e", 0.432, 0.171, 0.658]]}}, "values": {"volume_Å3_per_atom": 11.72, "density_g_per_cm3": 5.82, "formation_energy_eV_per_atom": -3.382, "band_gap_eV": 3.7, "least_direct_gap_eV": 3.76, "magnetic_order": "none"}, "measured": ["Measured at 298 K: a = 5.148 Å, b = 5.210 Å, c = 5.316 Å and β = 99.21° (Suzuki-Muresan et al., Journal of Applied Crystallography, 2010; COD 2300296). The relaxed volume is 0.1% smaller. In the measured cell, the relaxed fractional coordinates put every atom within 0.12 Å of its measured place."], "notes_on_the_results": {"notes": ["Relaxed ZrO₂: space group P2_1/c, 12 atoms in the primitive cell, 11.72 Å³ per atom, 5.82 g/cm³", "Neighbours: Zr has 7 O at 2.06 to 2.25 Å. O1 has 4 Zr (1 at 2.15, 1 at 2.19 and 2 at 2.25 Å). O2 has 3 Zr (2 at 2.06 and 1 at 2.18 Å). The shortest Zr–Zr distance is 3.35 Å.", "Formation energy: −3.382 eV per atom, from hcp Zr (space group P6_3/mmc) and O₂ molecules.", "Magnetism: no moments survive from a start with parallel spins.", "Band gap (revPBE+D3): 3.70 eV, indirect, from Γ to the zone-boundary point k = (0.5, 0, 0). The least direct gap is 3.76 eV, at a point near k = (0.46, 0, 0.14). Here k is in the reciprocal axes of the conventional cell."]}, "run_times": {"this_calculation": ["revPBE+D3 single point, 2 runs (12 atoms): 11 s (280 k-points) and 12 s (72 k-points, spin-polarised) on 4 vCPUs (Intel Xeon).", "revPBE+D3 relaxation (12 atoms, 72 k-points, 8 steps): 21 s on 4 vCPUs (AMD EPYC).", "revPBE+D3 single point with band energies, 3 runs (12 atoms, 72 k-points): from 3 s (bands at 10 k-points) to 15 s (bands at 147 k-points) on 4 vCPUs, summing to 23 s.", "s-dftd3, D3 dispersion energies at several volumes (12 atoms): 1 s on 4 vCPUs (AMD EPYC).", "Together these used 4.5 vCPU-minutes."]}}